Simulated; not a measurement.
{"formula": "BaGa(BO3)F2", "space_group": "P6_3/m", "property": "Bader charges", "method": {"name": "r²SCAN, with Bader's analysis of the density", "program": "our DFT code", "known_error": "In our tests on over 100 crystals, our DFT code's and VASP's mean charges of an element differed by 0.01 e in the median, and by about 0.3 e at most, in perchlorates, where our DFT code's match a calculation with all the electrons."}, "notes": ["A Bader charge is not an oxidation state: in a salt it's usually smaller, and in an alloy it also counts how the atoms share the space.", "Our own script averages the atoms' charges, and gives any maximum of the density on a bond between two like atoms of a non-metal or metalloid to those atoms.", "The remaining notes are on the crystal's structure and ground state.", "The gap in r²SCAN is typically 20 to 30% too narrow, by our tests."], "values": {"mean_charges_e": {"Ba": 1.72, "Ga": 2.03, "B": 2.42, "O": -1.51, "F": -0.82}, "mean_basin_volumes_Å3": {"Ba": 22.7, "Ga": 7.5, "B": 1.4, "O": 13.7, "F": 13.3}}, "structure": {"cell": {"a": 4.894, "c": 9.577}, "sites": [["Ba", "2b", 0, 0, 0], ["Ga", "2c", "1/3", "2/3", 0.25], ["B", "2d", "2/3", "1/3", 0.25], ["O", "6h", 0.3753, 0.0651, 0.25], ["F", "4f", "1/3", "2/3", 0.0457]], "relaxed_in": "r²SCAN", "starting_structure": "a measured one from the Crystallography Open Database"}, "ground_state": {"method": "r²SCAN", "program": "our DFT code", "energy_above_hull_meV_per_atom": 0, "magnetic_order": "none"}, "run_times": {"this_property": ["Our DFT code, r²SCAN single point with Bader charges (16 atoms, 256 k-points): 9 s on 4 vCPUs (AMD EPYC)."]}}